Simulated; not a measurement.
{"formula": "Na2MnN2", "space_group": "Ibam", "property": "band gap", "method": {"name": "HSE06, without phonons or spin–orbit coupling", "program": "dft", "known_error": "In our tests on 44 magnetic insulators of 3d metals, HSE06 missed the measured gap, mostly an edge of absorption, by 0.7 eV on average, and was usually too wide."}, "notes": ["Whether the gap is direct is judged in the zone of the magnetic cell, which is twice as large as the crystal's primitive cell and folds its bands.", "The remaining notes are on the crystal's structure and ground state.", "r²SCAN can choose the wrong magnetic order, or give one to a crystal that really has none."], "values": {"band_gap_eV": 1.99, "gap_type": "indirect", "least_direct_gap_eV": 2.59}, "structure": {"cell": {"a": 5.477, "b": 9.533, "c": 4.973}, "sites": [["Na", "8j", 0.1201, 0.3431, 0], ["Mn", "4a", 0, 0, 0.25], ["N", "8j", 0.1819, 0.096, 0]], "relaxed_in": "r²SCAN", "starting_structure": "a calculated one from the Alexandria database"}, "ground_state": {"method": "r²SCAN", "program": "dft", "energy_above_hull_meV_per_atom": 0, "band_gap_eV": 0.64, "magnetic_order": "antiferromagnetic"}, "run_times": {"this_property": ["HSE06 single point with band energies (20 atoms, 30 k-points, bands at 6 k-points, spin-polarised): 64 s on 16 vCPUs (AMD EPYC)."]}}